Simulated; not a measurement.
{"formula": "Ti5WZn2", "space_group": "I4/mmm", "property": "magnetic moments under pressure", "method": {"name": "r²SCAN, from cells of slightly less and more volume with the shape and atoms relaxed, at 0 K", "program": "dft", "known_error": "In our tests of r²SCAN on three strongly magnetic metals, the net moment's fall with pressure was within 12% of the measured one in two of them, but three times too small in YFe₂, and in 29 crystals whose d ln m/d ln V was 1 or more, another meta-GGA found no magnetic order in half, and typically differed by a factor of two in the rest."}, "notes": ["The values leave out spin–orbit coupling.", "The remaining notes are on the crystal's structure and ground state.", "r²SCAN can give a metal moments that are too large, or that the real one lacks, and can choose the wrong order."], "caution": "The crystal's structure or ground state is in some doubt; see the notes after the results.", "structure": {"cell": {"a": 4.565, "c": 12.328}, "sites": [["Ti", "2a", 0, 0, 0], ["Ti", "8g", 0, 0.5, 0.1239], ["W", "2b", 0, 0, 0.5], ["Zn", "4e", 0, 0, 0.25]], "relaxed_in": "r²SCAN", "starting_structure": "a calculated one from the Alexandria database"}, "values": {"log_moment_slope_with_log_volume": 2.21, "hydrostatic_bulk_modulus_GPa": 128}, "ground_state": {"method": "r²SCAN", "program": "dft", "energy_above_hull_meV_per_atom": 37, "magnetic_order": "ferromagnetic", "kind_of_order_is_decided_in_this_method": false}, "notes_on_the_results": {"notes": ["With 2% less and more volume (steps of 0.02 in ln V), and the shape and atoms relaxed, in the same magnetic order, the pressure changes by +2.66 and −2.47 GPa, which is a bulk modulus of 128 GPa. Each 1% of volume changes a by 0.31% and c by 0.39%.", "The integral of the spin density's size, which is 0.42 μB per atom, changes by −4.55% when squeezed and by +4.29% when stretched, so d ln m/d ln V is 2.21. The net moment changes by −0.102 and +0.091 μB per formula unit.", "The remaining notes are on the crystal's structure and ground state.", "The magnetic order is undecided, since the lowest states are too close to rank with confidence."]}, "run_times": {"this_property": ["r²SCAN relaxation in a fixed cell, 7 runs (8 atoms, 800 k-points, spin-polarised): from 14 s to 35 s (both of those: 3 steps) on 16 vCPUs, summing to 2.2 min."]}}